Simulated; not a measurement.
{"formula": "C18H16N2PtS2", "space_group": "Cc", "property": "Bader charges", "method": {"name": "r²SCAN+rVV10, with Bader's analysis of the density", "program": "our DFT code", "known_error": "In our tests on over 100 crystals, our DFT code's and VASP's mean charges of an element differed by 0.01 e in the median, and by about 0.3 e at most, in perchlorates, where our DFT code's match a calculation with all the electrons."}, "notes": ["Sites are numbered by element in the order of the structure's list, and are given only where an element's atoms differ by 0.05 e or more.", "A Bader charge is not an oxidation state: in a salt it's usually smaller, and in an alloy it also counts how the atoms share the space.", "Our own script averages the atoms' charges, and gives any maximum of the density on a bond between two like atoms of a non-metal or metalloid to those atoms.", "The values leave out spin–orbit coupling.", "The remaining notes are on the crystal's structure and ground state.", "In a crystal of molecules, the gap in r²SCAN+rVV10 was typically 35 to 45% narrower than by G₀W₀ in our tests.", "With spin–orbit coupling a gap in r²SCAN+rVV10 is usually too narrow, so it needn't be nearer the real one than the gap without."], "values": {"mean_charges_e": {"N": -1.27, "H": 0.05, "Pt": 0.39, "C": 0.08, "S": -0.07}, "charges_of_unlike_sites_e": {"H1": 0.03, "H2": 0.06, "H3": 0.04, "H4": 0.07, "H5": 0.05, "H6": 0.07, "H7": 0.07, "H8": 0.08, "H9": 0.06, "H10": 0.01, "H11": 0.01, "H12": 0.06, "H13": 0.04, "H14": 0.04, "H15": 0.07, "H16": 0.05, "C1": -0.02, "C2": 0.32, "C3": 0.42, "C4": -0.03, "C5": 0.31, "C6": -0.02, "C7": 0.52, "C8": 0.02, "C9": -0.04, "C10": -0.02, "C11": 0.0, "C12": 0.25, "C13": -0.11, "C14": -0.03, "C15": -0.03, "C16": -0.04, "C17": 0.01, "C18": -0.03, "S1": -0.15, "S2": 0.01}, "mean_basin_volumes_Å3": {"N": 11.4, "H": 6.5, "Pt": 24.3, "C": 10.0, "S": 27.8}}, "structure": {"cell": {"a": 9.146, "b": 28.242, "c": 7.552, "beta": 126.14}, "sites": [["N", "4a", -0.001, 0.1538, 0.0137], ["N", "4a", 0.2151, 0.1554, 0.6389], ["H", "4a", 0.0646, 0.478, 0.5228], ["H", "4a", 0.0339, 0.029, 0.2777], ["H", "4a", 0.0398, 0.2023, 0.8359], ["H", "4a", 0.1059, 0.0853, 0.048], ["H", "4a", 0.1486, 0.1099, 0.29], ["H", "4a", 0.1435, 0.3968, 0.8668], ["H", "4a", 0.2056, 0.3114, 0.8114], ["H", "4a", 0.2567, 0.2234, 0.577], ["H", "4a", 0.2623, 0.4746, 0.0366], ["H", "4a", 0.3064, 0.2085, 0.3322], ["H", "4a", 0.3529, 0.2149, 0.1382], ["H", "4a", 0.3653, 0.0406, 0.4927], ["H", "4a", 0.3418, 0.1303, 0.0826], ["H", "4a", 0.4284, 0.1319, 0.3636], ["H", "4a", 0.4401, 0.2522, 0.8803], ["H", "4a", 0.5085, 0.2718, 0.5245], ["Pt", "4a", 0.4716, 0.1275, 0.7993], ["C", "4a", 0.0433, 0.0425, 0.6841], ["C", "4a", 0.0718, 0.1988, 0.9996], ["C", "4a", 0.0908, 0.1231, 0.609], ["C", "4a", 0.1204, 0.001, 0.2894], ["C", "4a", 0.1408, 0.118, 0.1428], ["C", "4a", 0.1608, 0.0781, 0.7045], ["C", "4a", 0.157, 0.1986, 0.5547], ["C", "4a", 0.2745, 0.1946, 0.1783], ["C", "4a", 0.3056, 0.0073, 0.4087], ["C", "4a", 0.2875, 0.4037, 0.9647], ["C", "4a", 0.3134, 0.1414, 0.198], ["C", "4a", 0.3283, 0.3533, 0.4337], ["C", "4a", 0.3499, 0.0718, 0.8214], ["C", "4a", 0.3541, 0.447, 0.0579], ["C", "4a", 0.3479, 0.3207, 0.9043], ["C", "4a", 0.4199, 0.0286, 0.9259], ["C", "4a", 0.4047, 0.3666, 0.9904], ["C", "4a", 0.4756, 0.2882, 0.9393], ["S", "4a", 0.1581, 0.3118, 0.2931], ["S", "4a", 0.25, 0.4058, 0.4638]], "relaxed_in": "r²SCAN+rVV10", "starting_structure": "a measured one from the Crystallography Open Database"}, "ground_state": {"method": "r²SCAN+rVV10", "program": "our DFT code", "energy_above_hull_meV_per_atom": 174, "magnetic_order": "none"}, "run_times": {"this_property": ["Our DFT code, r²SCAN+rVV10 single point with Bader charges (78 atoms, 48 k-points): 70 s on 16 vCPUs (Intel Xeon)."]}}